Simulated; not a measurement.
{"formula": "Dy5C2Br9", "space_group": "P2_1/c", "property": "relaxed structure and formation energy", "method": {"name": "r²SCAN+rVV10", "program": "our DFT code"}, "notes": ["The hull is built from a list of measured and predicted phases of these elements, in the same method. Most of those were relaxed by a learned potential and then loosely by DFT, which in a few left the potential's cell as it was.", "A label such as Dy1 counts that element's sites, in the structure's order.", "Our list of phases has no other structure of this formula, so none was compared.", "Dy is calculated as trivalent, with its 4f electrons held in the core, so their moment and levels are left out. Its PAW file is pslibrary's, regenerated with an added f projector that was set by agreement with VASP."], "caution": "Some of these results are doubtful; see the notes after them.", "structure": {"cell": {"a": 9.702, "b": 16.26, "c": 13.202, "beta": 121.04}, "sites": [["Dy", "4e", -0.0005, 0.0557, 0.2628], ["Dy", "4e", 0.0106, 0.6635, 0.7228], ["Dy", "4e", 0.165, 0.0437, 0.037], ["Dy", "4e", 0.2225, 0.6858, 0.5548], ["Dy", "4e", 0.3655, 0.5572, 0.8137], ["C", "4e", 0.072, 0.5303, 0.67], ["C", "4e", 0.1304, 0.5885, 0.6196], ["Br", "4e", 0.0856, 0.1975, 0.1692], ["Br", "4e", 0.0954, 0.0695, 0.6487], ["Br", "4e", 0.1039, 0.6914, 0.1414], ["Br", "4e", 0.2904, 0.1777, 0.9682], ["Br", "4e", 0.3104, 0.6829, 0.9403], ["Br", "4e", 0.3133, 0.5659, 0.4434], ["Br", "4e", 0.3156, 0.0592, 0.4603], ["Br", "4e", 0.4786, 0.0672, 0.2398], ["Br", "4e", 0.4809, 0.1814, 0.7446]], "relaxed_in": "r²SCAN+rVV10", "before_relaxation": {"source": "a measured one from the Crystallography Open Database", "space_group": "P2_1/c", "cell": {"a": 9.74, "b": 16.34, "c": 13.247, "beta": 120.87}, "sites": [["Dy", "4e", 0.0006, 0.0562, 0.2633], ["Dy", "4e", 0.0088, 0.6631, 0.7229], ["Dy", "4e", 0.1644, 0.0454, 0.0387], ["Dy", "4e", 0.2214, 0.6863, 0.5546], ["Dy", "4e", 0.3657, 0.5576, 0.814], ["C", "4e", 0.0738, 0.5309, 0.6723], ["C", "4e", 0.1314, 0.5891, 0.6212], ["Br", "4e", 0.0863, 0.1973, 0.1685], ["Br", "4e", 0.0958, 0.0693, 0.6491], ["Br", "4e", 0.1018, 0.6912, 0.1425], ["Br", "4e", 0.29, 0.1772, 0.9684], ["Br", "4e", 0.3076, 0.6835, 0.9402], ["Br", "4e", 0.3112, 0.5656, 0.4434], ["Br", "4e", 0.3171, 0.0587, 0.4608], ["Br", "4e", 0.4772, 0.0669, 0.2392], ["Br", "4e", 0.4828, 0.1815, 0.7447]]}}, "values": {"formation_energy_eV_per_atom": -1.837, "energy_above_hull_meV_per_atom": 0, "band_gap_eV": 0.86, "gap_is_direct": false, "least_direct_gap_eV": 0.89, "density_g_per_cm3": 5.79, "volume_Å3_per_atom": 27.88, "magnetic_order_without_4f_moments": "none", "dimensions_of_bonding": 3, "is_polar": false, "nearest_neighbours_Å": {"C–C": 1.43, "Dy–C": 2.2, "Dy–Br": 2.71}, "neighbours": {"Dy1 and Dy4": "1 C at 2.20 Å and 5 Br at 2.73 to 2.98 Å [DyCBr₅ octahedron, angles 80 to 96°]", "Dy2 and Dy5": "2 C at 2.44 to 2.52 Å and 5 Br at 2.71 to 3.06 Å", "Dy3": "4 C (2 at 2.51, 1 at 2.63 and 1 at 2.64 Å), 4 Br (2 at 2.86, 1 at 2.93 and 1 at 3.36 Å) and 1 Dy at 3.16 Å", "C1 and C2": "1 C at 1.43 Å and 5 Dy at 2.20 to 2.64 Å", "Br1": "4 Dy (2 at 2.93, 1 at 3.06 and 1 at 3.36 Å)", "Br2, Br4, Br8 and Br9": "2 Dy at 2.71 to 2.86 Å (78 to 81° apart)", "Br3, Br5 and Br7": "3 Dy at 2.82 to 2.99 Å", "Br6": "3 Dy (1 at 2.84, 1 at 2.85 and 1 at 2.93 Å)"}, "lowest_mixture_of_other_formulas": [{"formula": "Dy2CBr3", "space_group": "P2_1/c", "share_of_atoms": 0.75, "formation_energy_eV_per_atom": -1.715, "structure_is_by_analogy": true}, {"formula": "DyBr3", "space_group": "Cmcm", "share_of_atoms": 0.25, "formation_energy_eV_per_atom": -2.133, "structure_is_by_analogy": true}], "energy_above_that_mixture_meV_per_atom": -18}, "measured": ["Measured at an unlisted temperature: a = 9.740 Å, b = 16.340 Å, c = 13.247 Å and β = 120.87° (Daub and Meyer, Acta Crystallographica E, 2007; COD 2217354). The relaxed volume is 1.4% smaller. In the measured cell, the relaxed fractional coordinates put every atom within 0.04 Å of its measured place.", "Measured: volume 28.27 Å³/atom (293 K, diffraction)."], "notes_on_the_results": {"notes": ["DFT reaches this structure both by itself and after a learned potential has taken the relaxation's first steps. No distortion of lower symmetry was looked for, except any that an order of spins or orbitals brings, so the crystal may be unstable against one.", "Through its 1 to 4 C and 4 to 5 Br, each Dy shares faces with 0 to 3 Dy, edges with 4 to 6 Dy, and corners with 1 to 2 Dy.", "The formation energy is relative to hcp Dy (taken without spin, though weak 5d moments would lower that metal by about 20 meV per atom in r²SCAN with 4f frozen), graphite and solid Br₂.", "The relaxed crystal is itself among the listed phases, one from the Materials Project, and the Materials Project or the COD lists a sample in its space group.", "Holding 4f in the core leaves false steps in formation energy from one lanthanide to the next. The energy above the hull mostly cancels these steps. A frozen 4f shell overstates the lanthanides' contraction. In our r²SCAN tests against measured cells, insulators' volumes were typically 2% too large with Pr or Nd and 1 to 2% too small with Dy to Tm, against 0.5% too large with Y, La or Lu. Dy is really divalent in salts such as its diiodide, but is held trivalent here. So this crystal may really lie above a mixture that holds Dy²⁺.", "No moments survive from a start with parallel spins.", "The band gap is indirect, from the zone-boundary point k = (0.5, 0, 0) to the zone-boundary point k = (0, 0.5, 0.5). The least direct gap lies at a point near k = (0.21, 0.17, 0.25). Here k is in the reciprocal axes of the conventional cell.", "At its size, the gap in r²SCAN+rVV10 is typically 20 to 40% too narrow, by our tests, and can be under half the real one."], "on_the_method": {"known_error": "On compounds with a large volume per atom in our tests, it missed measured formation enthalpies by 0.06 eV per atom and volumes by 1.7% on average. Its competing phases and elements may have used any of our builds. Put on one zero, their energies agreed within 0.13 meV per atom in nine of ten, but about one magnetic run in fifty ended in another state."}}, "run_times": {"relaxation_and_ground_state": ["The learned potential PET-OMat, first guess at the structure, which DFT may not use (64 atoms): 18 s on 4 vCPUs (AMD EPYC).", "Our DFT code, r²SCAN+rVV10 single point, 5 runs (64 atoms): from 23 s (6 k-points, spin-polarised) to 43 s (32 k-points) on 16 vCPUs (AMD EPYC), summing to 2.8 min.", "Our DFT code, r²SCAN+rVV10 relaxation, 2 runs (64 atoms): 35 s (6 k-points, 5 steps) and 55 s (12 k-points, 6 steps) on 16 vCPUs.", "Our DFT code, r²SCAN+rVV10 single point with band energies, 2 runs (64 atoms, 20 k-points): 66 s (bands at 28 k-points) and 90 s (bands at 63 k-points) on 16 vCPUs (AMD EPYC).", "Together these used 1.8 vCPU-hours."]}}